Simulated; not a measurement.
{"reaction": "PtCl2(cod) → PtCl2 + cod", "what": "Loss of cod from dichloro(1,5-cyclooctadiene)platinum as a neutral molecule, in the gas", "ligands": {"cod": "1,5-cyclooctadiene"}, "about": "Each species is calculated as one uncharged molecule in vacuum, in its lowest form found, whatever its form in a real solid, liquid or vapour. Molecules are chosen to fill series, and some have never been made.", "series": ["Loss of cod from MCl2(cod) as a neutral molecule, in the gas"], "method": {"program": "The DFT code, in Gaussian basis sets, with all electrons and scalar relativity (X2C).", "structures": "Shapes, conformers and spins were searched with the learned potential OrbMol-v2. The lowest few of each spin were then relaxed in PBE0-D3(BJ), which also gave the harmonic vibrations. That used x2c-TZVPPall on C and H, and the energies' basis on other atoms.", "energies": "Single points on those structures, each with a search for lower electronic states, in x2c-TZVPPall (quadruple zeta from K on) with added diffuse functions, and with no counterpoise correction. Open shells are unrestricted, and so is a singlet where that lowers it. Each species has the spin that is lowest in ωB97M-V, which is the main method. ωB97M(2) is a double hybrid. Its second-order term can fail badly for a partly filled d shell, above all in the first row.", "CCSD(T)": "On restricted Hartree–Fock orbitals, in x2c-TZVPPall, plus MP2's change on going to x2c-QZVPPall with added diffuse functions. Hf to Hg instead have cc-pwCVTZ-PP and cc-pwCVQZ-PP, with core potentials. The valence is correlated, with any shells just under it, and the rest is frozen. It isn't extrapolated to a complete basis. Where CCSD(T)'s reference wasn't Hartree–Fock's lowest determinant, both runs of MP2 kept that reference, by maximum overlap. ", "thermal_terms": "An ideal gas at 1 bar, of rigid rotors with PBE0-D3(BJ)'s unscaled harmonic vibrations. The entropy of modes under about 100 cm⁻¹ is damped by Grimme's formula. Only one conformer counts, so entropies and free energies of floppy molecules are rough. All the methods share these terms, and the spin–orbit shift.", "charges_and_bond_orders": "Intrinsic charges and spin populations come from the DFT code's own form of intrinsic atomic orbitals, and bond orders are Wiberg–Mayer indices in similar orbitals.", "spin_orbit_coupling": "Its shift is that of self-consistent two-component PBE0, in a triple-zeta basis with spin–orbit core potentials on heavy atoms. A light degenerate radical has its first-order lowering instead, and a free F, Cl or Br atom has its hydride's shift plus that lowering (an atom's from the DFT code's built-in PBE atom)."}, "check_against_measurements": "This reaction counts as unchecked, as the check had too few cases like it. On 25 measured binding enthalpies of neutral ligands (mostly CO on transition metals, and amines and ethers on group 13), ωB97M-V is off by a mean of 13 kJ/mol (12%), and misses the marks that were set beforehand.", "check_of_the_search": "Of 139 random reactions that were searched again, with 2.5 times the effort and other random starts, 0 of 263 species and 2 of 32 saddles came out over 4 kJ/mol lower. The largest fall in a barrier was 41 kJ/mol (13%). The reaction enthalpies moved by a mean of 0.1 kJ/mol (0.04%). That leaves out 1 whose repeat hadn't ended.", "doubts": ["Some of these results are doubtful; see the notes after them."], "products_less_reactants": {"enthalpy_at_298_K_kJ_per_mol": {"ωB97M-V": 304.9, "PBE0-D3(BJ)": 312.7, "r²SCAN-D4": 308.6, "ωB97M(2)": 343.4, "CCSD(T)": 325.4}, "agreement": "The 5 values agree on its sign. They span 38 kJ/mol, or 13% of ωB97M-V's.", "its_parts_kJ_per_mol": {"ωB97M-V electronic energy": 332.0, "spin–orbit shift": -20.2, "PBE0-D3(BJ) zero-point energy": -10.8, "heating to 298 K": 4.0}, "PBE0-D3(BJ)_entropy_at_298_K_J_per_mol_K": 193, "ωB97M-V_Gibbs_energy_at_1_bar_kJ_per_mol": {"298 K": 247, "500 K": 209, "700 K": 171}, "D3(BJ)_dispersion's_part_of_PBE0's_value_kJ_per_mol": 29.0}, "the_broken_bond_in_PBE0-D3(BJ)": {"ligand": "cod", "binds": "by 4 of its 4 possible donor atoms", "distances_Å": {"Pt–C": [2.14, 2.141, 2.153, 2.153]}, "sum_of_those_bonds'_orders": 1.71, "ligand's_intrinsic_charge_e": 0.11, "ligand's_Bader_charge_e": 0.35, "electronic_energy_to_part_the_unrelaxed_fragments_kJ_per_mol": 571, "their_relaxation_afterwards_kJ_per_mol": {"the rest": -157, "the ligand": -74}}, "ceilings_on_the_rate": {"method": "A rough ceiling, as no path was searched: the equilibrium constant, times the rate at which the two products would rejoin if every collision of hard spheres 5 Å across did so, and at most kT/h. A barrier to rejoining, a change of spin or the need to line up makes the real rate lower, perhaps by powers of ten. It's the forward rate alone, in the high-pressure limit, so a small molecule at a reactor's pressure can be far slower, and a surface far faster. The rates aren't checked against measurements, and an error of 10 kJ/mol changes one 8-fold at 300 °C. The methods share their entropies, whose error can be tenfold too, and isn't in the spread.", "200 °C": {"log10_of_the_rate_per_s": {"ωB97M-V": -14.0, "PBE0-D3(BJ)": -14.8, "r²SCAN-D4": -14.4, "ωB97M(2)": -18.2, "CCSD(T)": -16.2}, "spread_across_methods_in_powers_of_ten": 4.2, "in_ωB97M-V": {"set_by": "the products' parting", "ΔH_kJ_per_mol": 305, "log10_of_the_prefactor_of_exp(−ΔH/RT)_per_s": 19.7}}, "300 °C": {"log10_of_the_rate_per_s": {"ωB97M-V": -8.2, "PBE0-D3(BJ)": -8.9, "r²SCAN-D4": -8.5, "ωB97M(2)": -11.7, "CCSD(T)": -10.0}, "spread_across_methods_in_powers_of_ten": 3.5, "in_ωB97M-V": {"set_by": "the products' parting", "ΔH_kJ_per_mol": 305, "log10_of_the_prefactor_of_exp(−ΔH/RT)_per_s": 19.6}}, "400 °C": {"log10_of_the_rate_per_s": {"ωB97M-V": -4.1, "PBE0-D3(BJ)": -4.7, "r²SCAN-D4": -4.4, "ωB97M(2)": -7.1, "CCSD(T)": -5.7}, "spread_across_methods_in_powers_of_ten": 3.0, "in_ωB97M-V": {"set_by": "the products' parting", "ΔH_kJ_per_mol": 304, "log10_of_the_prefactor_of_exp(−ΔH/RT)_per_s": 19.5}}}, "species": [{"species": "PtCl2(cod)", "name": "dichloro(1,5-cyclooctadiene)platinum", "formula": "C8H12Cl2Pt", "spin": "singlet", "spins_tried": ["singlet", "triplet"], "starts_relaxed": {"by the learned potential": 46, "by DFT, until clearly higher": 3}, "in_PBE0-D3(BJ)": {"bonds_to_the_centre": [{"ligand": "Cl", "count": 2, "distances_Å": {"Pt–Cl": 2.287}, "bond_order": 0.53, "relaxed_force_constant_N_per_m": 216, "ligand's_intrinsic_charge_e": -0.49}, {"ligand": "cod", "count": 1, "binds": "by 4 of its 4 possible donor atoms", "distances_Å": {"Pt–C": [2.14, 2.141, 2.153, 2.153]}, "sum_of_those_bonds'_orders": 1.71, "ligand's_intrinsic_charge_e": 0.11}], "angles_degrees": {"Cl–Pt–Cl": [91], "Cl–Pt–cod": [134]}, "centre's_charge_e": {"intrinsic": 0.87, "Bader": 0.64}, "dipole_moment_D": 8.44, "highest_filled_level_eV": -7.23, "orbital_gap_eV": 5.55, "zero_point_energy_kJ_per_mol": 491.6, "entropy_at_298_K_J_per_mol_K": 442, "strongest_harmonic_infrared_bands_[cm⁻¹,km/mol]": [[340, 36], [363, 24], [3039, 41], [3083, 43], [3121, 31]], "atoms_Å": "Pt 0.000 0.000 0.000; Cl 1.671 1.528 0.323; Cl -1.592 1.631 0.187; C 0.575 -2.566 1.404; C -0.838 -2.811 0.871; C -1.457 -1.557 0.296; C -1.416 -1.209 -1.057; C -0.691 -1.956 -2.140; C 0.704 -2.427 -1.723; C 1.381 -1.453 -0.785; C 1.345 -1.550 0.608; H 0.512 -2.195 2.428; H 1.141 -3.503 1.453; H -1.469 -3.171 1.684; H -0.840 -3.596 0.114; H -2.231 -1.082 0.888; H -2.171 -0.509 -1.397; H -1.302 -2.800 -2.480; H -0.601 -1.282 -2.994; H 0.661 -3.411 -1.256; H 1.324 -2.540 -2.614; H 2.183 -0.854 -1.202; H 2.133 -1.034 1.147"}}, {"species": "PtCl2", "name": "platinum dichloride", "formula": "Cl2Pt", "spin": "triplet", "⟨S²⟩_in_ωB97M-V": 2.01, "spins_tried": ["singlet", "triplet"], "electronic_energies_of_other_low_spins_over_this_one_kJ_per_mol": {"broken-symmetry singlet (a mixture of spins, with ⟨S²⟩ = 1.01 in ωB97M-V)": {"ωB97M-V": 27.5, "PBE0-D3(BJ)": 25.1, "r²SCAN-D4": 24.1, "ωB97M(2)": 26.7}}, "starts_relaxed": {"by the learned potential": 18, "by DFT, until clearly higher": 7}, "in_PBE0-D3(BJ)": {"bonds_to_the_centre": [{"ligand": "Cl", "count": 2, "distances_Å": {"Pt–Cl": 2.145}, "bond_order": 0.94, "relaxed_force_constant_N_per_m": 319, "ligand's_intrinsic_charge_e": -0.28}], "angles_degrees": {"Cl–Pt–Cl": [180]}, "centre's_charge_e": {"intrinsic": 0.55, "Bader": 0.61}, "centre's_intrinsic_spin_population": 1.27, "dipole_moment_D": 0.0, "highest_filled_level_eV": -8.42, "orbital_gap_eV": 3.24, "zero_point_energy_kJ_per_mol": 6.0, "entropy_at_298_K_J_per_mol_K": 286, "strongest_harmonic_infrared_bands_[cm⁻¹,km/mol]": [[436, 94]], "atoms_Å": "Pt 0.000 0.000 0.000; Cl -1.794 0.465 1.080; Cl 1.793 -0.467 -1.080"}}, {"species": "cod", "name": "1,5-cyclooctadiene", "formula": "C8H12", "smiles": "C1=C\\CC/C=C\\CC/1", "spin": "singlet"}], "notes_on_the_results": {"doubts": ["PtCl2 has a degenerate ground state, whose spin–orbit lowering (about 8 kJ/mol to first order) is treated only roughly, and may be missed in part or wholly. Every method shares that error.", "The DFT code warned of PtCl2 in CCSD(T) (reference not lowest), so that method's value is less sure."]}, "run_times": ["search over shapes, conformers and spins, with the learned potential OrbMol-v2, 3 runs (3 to 23 atoms): 14 to 250 s each on 4 vCPUs (AMD EPYC).", "PBE0-D3(BJ) relaxations and vibrations, in the DFT code (23 atoms): 631 s on 16 vCPUs (AMD EPYC).", "single points in four functionals, with PBE0's charges and bond orders, in the DFT code (23 atoms): 244 s on 16 vCPUs (AMD EPYC).", "PBE0-D3(BJ) relaxations and vibrations, in the DFT code (3 atoms): 1,541 s on 4 vCPUs (AMD EPYC).", "single points in four functionals, with PBE0's charges and bond orders, in the DFT code, 2 runs (3 atoms): 136 to 309 s each on 4 vCPUs (AMD EPYC).", "PBE0-D3(BJ) relaxations and vibrations, in the DFT code (20 atoms): 44 s on 8 vCPUs (AMD EPYC).", "single points in four functionals, with PBE0's charges and bond orders, in the DFT code (20 atoms): 51 s on 8 vCPUs (AMD EPYC).", "PBE0 single points without and with spin–orbit coupling, in the DFT code, 2 runs (20 to 23 atoms): 7 to 53 s each on 8 vCPUs (AMD EPYC).", "CCSD(T) in a triple-zeta basis, and MP2 in a quadruple-zeta one, in the DFT code (23 atoms): 40 s on one H200.", "PBE0 single points without and with spin–orbit coupling, in the DFT code (3 atoms): 96 s on 4 vCPUs (AMD EPYC).", "CCSD(T) in a triple-zeta basis, and MP2 in a quadruple-zeta one, in the DFT code, 2 runs (3 atoms): 56 to 90 s each on 8 vCPUs (AMD EPYC).", "CCSD(T) in a triple-zeta basis, and MP2 in a quadruple-zeta one, in the DFT code (20 atoms): 336 s on 16 vCPUs (AMD EPYC).", "PBE0-D3(BJ) single points of the two unrelaxed fragments, in the DFT code (3 atoms): 21 s on 8 vCPUs (AMD EPYC)."]}